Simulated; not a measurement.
{"formula": "AuSCl", "space_group": "P-1", "property": "band gap", "method": {"name": "HSE06, without phonons or spin–orbit coupling, but for the values that name the coupling", "program": "dft", "known_error": "In our tests on 150 semiconductors to which it gave 1 to 4 eV, HSE06 missed the measured gap by 0.3 eV on average, and was up to about 1 eV too narrow in ionic ones."}, "notes": ["The change that spin–orbit coupling makes to the gap is from HSE06 made self-consistent with it.", "Coordinates of k are in the reciprocal axes of the conventional cell."], "caution": "The crystal's structure or ground state is in some doubt; see the notes after the results.", "structure": {"cell": {"a": 5.425, "b": 5.715, "c": 5.234, "alpha": 116.7, "beta": 87.05, "gamma": 102.76}, "sites": [["Au", "1a", 0, 0, 0], ["Au", "1e", 0.5, 0.5, 0], ["S", "2i", 0.0953, 0.4717, 0.1507], ["Cl", "2i", 0.3043, 0.1141, 0.355]], "relaxed_in": "r²SCAN+rVV10", "starting_structure": "a calculated one from the Alexandria database"}, "values": {"band_gap_eV": 1.04, "gap_type": "indirect", "valence_top_at": "zone-boundary point k = (0, 0, 0.5)", "conduction_bottom_at": "zone-boundary point k = (0, 0.5, 0)", "least_direct_gap_eV": 1.31, "least_direct_gap_at": "zone-boundary point k = (0, 0.5, 0)", "band_gap_with_spin_orbit_eV": 1.06, "least_direct_gap_with_spin_orbit_eV": 1.22}, "ground_state": {"method": "r²SCAN+rVV10", "program": "dft", "energy_above_hull_meV_per_atom": 16, "band_gap_eV": 0.46, "band_gap_with_spin_orbit_eV": 0.48, "magnetic_order": "none"}, "notes_on_the_results": {"notes": ["The remaining notes are on the crystal's structure and ground state.", "The crystal lies 16 meV per atom above another structure of this formula, one built by analogy with a form of AuOCl, in space group R-3."]}, "run_times": {"this_property": ["HSE06 single point with band energies, 2 runs (6 atoms): 6 s (36 k-points, bands at 1 k-point) and 13 s (120 k-points, bands at 4 k-points) on 16 vCPUs (AMD EPYC).", "HSE06+SOC single point with band energies (6 atoms, 36 k-points, bands at 1 k-point): 37 s on 16 vCPUs (AMD EPYC).", "Together these used 15 vCPU-minutes."]}}